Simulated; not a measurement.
{"material": "amorphous SiO₂/largely crystalline HfO₂ with an oxide layer of 75% Ge and 25% Po", "family": "dipole layers between amorphous silica and largely crystalline hafnia", "design": {"dopant": "Po", "codopant": "Ge", "share": 75}, "added_cations_1e14_per_cm2": {"Ge": 5.44, "Po": 1.81}, "method": "Learned potentials made this structure. NEP89 quenched the two films, and PET-MAD relaxed them, and then, with every mass set to 25 u, melted the middle of the stack at 5000 K, held it at 3200 K for 4.5 ps, cooled it to 1400 K in 9 ps and then to 100 K, and relaxed it. r²SCAN at 500 eV (PAW, Γ point, dipole correction) then relaxed it for up to 12 steps, towards 0.12 eV/Å. Atoms tagged 0 stayed where the potentials put them, and those tagged 2 moved as one body. The undoped stacks' and crystalline oxides' values were calculated beforehand in the DFT code, with the same PAW files. A threshold shift is the vacuum step of a blank, which is the same stack with a layer of HfO₂, less this stack's.", "check_against_measurements": "This method missed its check: for six elements, differences between mean shifts were 0.32 V off, where 0.25 was allowed and predicting no change gives 0.44. That supports a large change's direction, and not its size. The other quantities are unchecked. No measured shift was compared for Ge. No measured shift was compared for Po.", "limits": "There is no silicon channel, gate metal or fixed charge, and the layer was put at the interface by hand. The potentials have no explicit long-range electrostatics. PET-MAD's energies favour large dipoles more than r²SCAN's do, so it probably exaggerates differences between layers. The slab's free faces can set its gap. The melt's height is fixed by an assumed volume for each oxide, which the added thickness mostly repeats.", "note": "This is one small glass. Its step scatters from glass to glass by 0.6 to 1.2 V, depending on the layer, so only the mean of many is a prediction. A state's shares are as the DFT code divides it among the atoms, and another division would give other shares.", "zero_of_the_shifts": "The blank only adds HfO₂ to HfO₂, which should shift nothing, yet its vacuum step lies 0.26 ± 0.05 V from that of the stack with no layer, for an unknown cause. So the zero of these shifts is unsure by about that much, and those from the blank were mostly more negative than the measured ones.", "threshold_shift_of_all_cells_V": {"mean": -0.609, "standard_error": 0.074, "cells": 126, "mean_from_the_stack_with_no_layer": -0.348}, "r2SCAN": {"vacuum_step_hafnia_less_silica_eV": -1.15, "slab_gap_eV": 3.268, "highest_filled_state_shares": {"Si": 0.0, "O": 0.96, "Hf": 0.04, "Ge": 0.0, "Po": 0.0}, "lowest_empty_state_shares": {"Si": 0.02, "O": 0.46, "Hf": 0.02, "Ge": 0.05, "Po": 0.45}, "threshold_shift_V": -0.716, "largest_force_left_eV_per_angstrom": 0.13, "dopants": {"Ge": {"effective_coordination_number": 4.42, "oxygen_bond_angstrom": 1.786, "share_of_its_oxygens_on_Si": 0.27, "share_of_its_oxygens_on_Hf": 0.73}, "Po": {"effective_coordination_number": 3.06, "oxygen_bond_angstrom": 2.027, "share_of_its_oxygens_on_Si": 0.4, "share_of_its_oxygens_on_Hf": 0.2}}, "Si_O_Si_bridges": 39, "oxygens_on_one_Si": 18, "O_O_bonds": 0}, "structure_from_the_learned_potentials": {"cell_angstrom": [10.5, 10.5, 29.0], "elements": "Si O O O O Si O Si O O O O O O O O Si O O O O Si Si O Si Si Si Si O O O O O O O O O Si O O O Si Si O O O Si O Si Si Si Si O O Si O O O O O O O Si Si O O Si Si O Si O O O O O O O Hf O O O O O O Hf Hf Hf Hf Hf Hf Hf O O Hf Hf Hf Hf Hf Hf Hf Hf Hf Hf O O O O O Hf O O O Hf O O Hf O O O O O O O O O O O O O Hf O O Hf O O O O O Hf O O O O O O Ge O Ge O O O Po Ge O O O Ge O O O O Po Ge Ge O O O O", "tags": "000001100110010111111111100010001000000110111110011101001001010011111110221112121112121112222121111112212212211121221112221222122211222211122112111111111111111111111111", "positions_angstrom": [[9.438, 1.567, 7.196], [3.667, 6.087, 7.356], [10.252, 8.343, 5.576], [7.912, 2.169, 7.349], [0.241, 3.894, 8.477], [1.161, 6.911, 11.132], [5.977, 9.391, 14.781], [0.986, 3.529, 7.104], [6.335, 0.138, 7.111], [7.186, 5.548, 11.2], [6.654, 6.448, 19.85], [3.45, 8.221, 8.879], [4.907, 9.695, 5.219], [1.415, 2.44, 10.199], [9.073, 8.654, 8.075], [1.565, 5.425, 10.53], [1.027, 3.894, 10.912], [6.355, 1.255, 13.902], [9.891, 4.148, 10.743], [4.018, 2.12, 11.304], [5.514, 8.392, 11.287], [6.475, 5.141, 9.797], [3.68, 0.488, 16.627], [0.161, 6.808, 12.367], [9.421, 4.663, 9.241], [6.342, 1.71, 7.466], [2.511, 9.424, 8.289], [1.383, 8.343, 5.779], [8.561, 8.227, 15.465], [2.467, 2.821, 7.226], [5.47, 8.047, 7.159], [5.261, 2.635, 6.65], [3.714, 3.021, 13.849], [9.355, 0.16, 6.416], [1.267, 4.969, 6.43], [10.402, 2.577, 6.34], [9.43, 6.233, 8.816], [3.481, 10.419, 5.631], [10.253, 1.352, 8.59], [1.838, 10.392, 9.409], [5.623, 6.379, 9.095], [2.72, 5.62, 6.109], [8.386, 7.677, 16.949], [7.788, 4.42, 9.031], [5.759, 1.724, 9.035], [8.799, 1.605, 12.879], [2.94, 2.386, 12.567], [7.583, 8.795, 5.83], [6.082, 9.27, 6.295], [5.392, 2.474, 10.45], [6.443, 0.39, 15.257], [9.449, 7.734, 9.328], [2.229, 6.995, 5.345], [10.266, 0.447, 10.994], [9.071, 9.065, 6.486], [2.196, 9.582, 5.06], [2.192, 0.954, 12.908], [1.453, 8.596, 7.385], [3.56, 4.339, 5.443], [8.154, 7.945, 10.237], [3.37, 10.364, 7.271], [0.413, 7.898, 10.033], [4.518, 7.212, 8.168], [3.714, 2.834, 6.129], [10.049, 9.66, 13.231], [5.336, 5.39, 13.178], [9.254, 0.177, 12.232], [7.271, 2.195, 12.935], [1.786, 3.551, 12.31], [0.717, 1.026, 9.826], [6.638, 2.205, 11.452], [3.457, 1.497, 5.2], [0.435, 10.023, 21.913], [3.94, 2.249, 22.121], [4.414, 1.411, 19.369], [3.011, 10.359, 15.322], [8.332, 5.634, 14.251], [7.438, 0.777, 23.502], [8.857, 3.005, 16.252], [7.434, 10.023, 21.915], [6.994, 1.223, 18.377], [9.593, 8.827, 20.244], [1.945, 0.869, 19.488], [5.686, 7.184, 23.933], [0.485, 4.42, 19.775], [3.938, 0.775, 23.5], [9.596, 7.33, 14.007], [1.218, 10.377, 14.345], [2.876, 5.574, 18.156], [2.186, 8.614, 22.398], [9.187, 3.367, 22.417], [9.185, 4.741, 23.887], [2.188, 1.927, 23.937], [7.668, 4.538, 15.944], [5.687, 8.614, 22.397], [0.312, 7.514, 19.248], [4.478, 4.609, 14.745], [7.134, 1.124, 20.26], [7.701, 4.801, 19.741], [5.679, 2.686, 17.947], [3.555, 10.022, 19.688], [7.436, 6.033, 23.512], [3.936, 6.034, 23.511], [5.465, 9.012, 20.05], [9.186, 7.183, 23.933], [5.685, 9.988, 23.864], [9.943, 0.737, 17.996], [2.184, 4.741, 23.886], [5.688, 3.366, 22.418], [4.42, 6.958, 18.274], [9.644, 8.186, 17.796], [5.271, 0.939, 16.327], [0.436, 6.033, 23.51], [1.166, 8.32, 14.78], [3.935, 4.774, 21.932], [0.438, 0.777, 23.501], [6.311, 3.087, 20.167], [0.125, 6.003, 15.17], [7.896, 0.433, 15.91], [0.436, 4.775, 21.931], [5.686, 4.742, 23.886], [7.437, 4.776, 21.931], [1.928, 8.834, 20.093], [0.437, 2.252, 22.122], [9.19, 9.986, 23.866], [2.185, 7.183, 23.931], [4.016, 3.863, 18.477], [3.937, 7.497, 22.116], [0.436, 7.497, 22.114], [9.187, 8.612, 22.398], [6.835, 8.215, 17.528], [9.02, 1.063, 20.506], [2.189, 3.366, 22.417], [9.188, 1.926, 23.939], [7.436, 7.496, 22.115], [7.439, 2.251, 22.123], [3.016, 1.857, 17.182], [1.772, 6.054, 19.772], [0.014, 0.105, 19.788], [5.69, 1.926, 23.94], [2.188, 9.988, 23.866], [2.115, 3.264, 20.334], [8.306, 6.068, 17.031], [3.932, 10.022, 21.913], [3.974, 7.635, 13.965], [2.863, 2.417, 18.93], [7.099, 4.091, 17.991], [9.304, 1.336, 16.491], [0.144, 1.001, 15.408], [7.63, 7.408, 12.936], [5.855, 6.147, 15.622], [4.958, 7.919, 15.856], [1.481, 6.854, 15.748], [1.417, 4.11, 18.044], [7.239, 3.674, 13.574], [1.585, 7.139, 17.485], [5.873, 7.656, 18.96], [9.582, 5.937, 19.533], [3.76, 9.78, 17.728], [5.319, 4.039, 10.043], [3.015, 5.801, 15.844], [3.889, 8.881, 12.414], [7.25, 8.429, 11.598], [7.081, 5.485, 12.954], [7.801, 10.054, 11.838], [2.589, 7.648, 11.517], [9.22, 3.547, 20.301], [5.71, 3.622, 15.985]]}, "structure_after_r2SCAN": {"cell_angstrom": [10.5, 10.5, 29.0], "elements": "Si O O O O Si O Si O O O O O O O O Si O O O O Si Si O Si Si Si Si O O O O O O O O O Si O O O Si Si O O O Si O Si Si Si Si O O Si O O O O O O O Si Si O O Si Si O Si O O O O O O O Hf O O O O O O Hf Hf Hf Hf Hf Hf Hf O O Hf Hf Hf Hf Hf Hf Hf Hf Hf Hf O O O O O Hf O O O Hf O O Hf O O O O O O O O O O O O O Hf O O Hf O O O O O Hf O O O O O O Ge O Ge O O O Po Ge O O O Ge O O O O Po Ge Ge O O O O", "tags": "000001100110010111111111100010001000000110111110011101001001010011111110221112121112121112222121111112212212211121221112221222122211222211122112111111111111111111111111", "positions_angstrom": [[9.438, 1.567, 7.196], [3.667, 6.087, 7.356], [10.252, 8.343, 5.576], [7.912, 2.169, 7.349], [0.241, 3.894, 8.477], [1.311, 6.921, 11.113], [6.418, 9.753, 14.787], [0.986, 3.529, 7.104], [6.335, 0.138, 7.111], [7.132, 5.966, 11.177], [6.957, 7.13, 19.93], [3.45, 8.221, 8.879], [4.907, 9.695, 5.219], [1.427, 2.446, 10.224], [9.073, 8.654, 8.075], [1.673, 5.417, 10.54], [1.112, 3.907, 10.948], [6.751, 1.706, 13.959], [9.984, 4.209, 10.788], [4.175, 2.195, 11.4], [5.69, 8.589, 11.238], [6.526, 5.246, 9.86], [4.046, 1.024, 16.71], [0.318, 6.943, 12.368], [9.47, 4.674, 9.287], [6.342, 1.71, 7.466], [2.511, 9.424, 8.289], [1.383, 8.343, 5.779], [8.87, 8.495, 15.499], [2.467, 2.821, 7.226], [5.47, 8.047, 7.159], [5.261, 2.635, 6.65], [3.876, 3.3, 13.92], [9.355, 0.16, 6.416], [1.267, 4.969, 6.43], [10.402, 2.577, 6.34], [9.43, 6.233, 8.816], [3.481, 10.419, 5.631], [10.253, 1.352, 8.59], [1.897, 10.423, 9.399], [5.619, 6.38, 9.072], [2.72, 5.62, 6.109], [8.68, 8.184, 17.054], [7.831, 4.434, 9.176], [5.748, 1.787, 9.022], [9.099, 1.716, 12.741], [3.142, 2.548, 12.667], [7.583, 8.795, 5.83], [6.082, 9.27, 6.295], [5.522, 2.499, 10.481], [6.814, 0.775, 15.271], [9.592, 7.746, 9.303], [2.229, 6.995, 5.345], [10.386, 0.326, 10.959], [9.071, 9.065, 6.486], [2.196, 9.582, 5.06], [2.46, 1.086, 13.026], [1.453, 8.596, 7.385], [3.56, 4.339, 5.443], [8.498, 8.132, 10.381], [3.37, 10.364, 7.271], [0.606, 7.839, 9.93], [4.518, 7.212, 8.168], [3.714, 2.834, 6.129], [10.305, 9.82, 13.352], [5.638, 5.509, 13.407], [9.459, 0.204, 12.281], [7.6, 2.36, 12.73], [1.907, 3.593, 12.329], [0.752, 1.033, 9.808], [6.802, 2.039, 11.351], [3.457, 1.497, 5.2], [0.792, 10.723, 22.045], [4.296, 2.949, 22.253], [4.636, 2.161, 19.537], [3.164, 10.861, 15.56], [8.52, 5.786, 14.363], [7.795, 1.477, 23.634], [9.079, 3.46, 16.408], [7.791, 10.723, 22.047], [7.222, 1.78, 18.543], [9.936, 9.471, 20.355], [2.223, 1.613, 19.444], [6.043, 7.884, 24.065], [0.832, 5.068, 19.955], [4.294, 1.475, 23.633], [9.788, 7.507, 14.033], [1.447, 10.663, 14.507], [3.267, 6.247, 18.262], [2.543, 9.314, 22.53], [9.544, 4.067, 22.549], [9.542, 5.441, 24.019], [2.545, 2.627, 24.069], [7.93, 5.057, 16.209], [6.044, 9.314, 22.529], [0.599, 8.156, 19.324], [4.689, 4.836, 14.914], [7.558, 1.813, 20.419], [7.999, 5.47, 19.841], [5.898, 3.203, 18.112], [3.872, 10.791, 19.823], [7.793, 6.733, 23.644], [4.293, 6.734, 23.644], [5.764, 9.673, 20.138], [9.543, 7.882, 24.065], [6.042, 10.688, 23.996], [10.231, 1.242, 18.079], [2.541, 5.441, 24.018], [6.044, 4.066, 22.55], [4.724, 7.625, 18.326], [9.912, 8.795, 17.867], [5.623, 1.272, 16.292], [0.793, 6.733, 23.643], [1.574, 8.61, 14.792], [4.291, 5.474, 22.064], [0.794, 1.477, 23.633], [6.654, 3.729, 20.326], [0.381, 6.307, 15.252], [8.231, 0.808, 16.01], [0.792, 5.475, 22.063], [6.043, 5.442, 24.018], [7.794, 5.475, 22.063], [2.212, 9.592, 20.154], [0.794, 2.952, 22.254], [9.546, 10.686, 23.998], [2.542, 7.883, 24.063], [4.366, 4.578, 18.587], [4.294, 8.197, 22.248], [0.792, 8.196, 22.246], [9.544, 9.312, 22.53], [7.121, 8.764, 17.549], [9.439, 1.762, 20.609], [2.545, 4.066, 22.55], [9.544, 2.626, 24.071], [7.793, 8.196, 22.247], [7.795, 2.951, 22.255], [3.679, 2.537, 17.225], [2.096, 6.702, 19.82], [0.388, 0.738, 19.877], [6.046, 2.626, 24.072], [2.544, 10.688, 23.998], [2.482, 3.958, 20.514], [8.614, 6.582, 17.3], [4.289, 10.722, 22.045], [4.365, 8.062, 13.904], [3.065, 3.201, 18.945], [7.288, 4.67, 18.157], [9.579, 1.796, 16.566], [0.375, 1.422, 15.441], [7.807, 7.511, 13.007], [6.11, 6.558, 15.771], [5.309, 8.372, 15.806], [1.746, 7.181, 15.801], [1.822, 4.474, 18.239], [7.75, 3.924, 12.909], [1.804, 7.586, 17.512], [6.169, 8.343, 19.036], [9.927, 6.592, 19.681], [4.125, 10.417, 17.904], [5.461, 4.093, 10.225], [3.291, 6.185, 15.96], [3.975, 9.008, 12.223], [7.408, 8.497, 11.631], [7.334, 5.643, 12.941], [7.975, 10.082, 12.056], [2.782, 7.56, 11.55], [9.539, 4.236, 20.417], [6.07, 3.991, 16.048]]}, "run_times": ["melt and quench of 2 cells with the learned potential PET-MAD, 64 runs (168 atoms): 3,401 to 5,595 s each on 4 vCPUs (AMD EPYC, Intel Xeon).", "r²SCAN relaxation, 128 runs (168 atoms): 415 to 2,333 s each on 16 vCPUs (AMD EPYC, Intel Xeon).", "HSE06 single point, 4 runs (168 atoms): 967 to 1,011 s each on 16 vCPUs (AMD EPYC)."]}